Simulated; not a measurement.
{"reaction": "Ge(NEt2)4 + H2S → Ge(NEt2)3(SH) + HNEt2", "what": "Exchange of NEt2 in tetrakis(diethylamino)germane with H2S, in the gas", "ligands": {"NEt2": "diethylamido", "SH": "sulfanyl"}, "about": "Each species is calculated as one uncharged molecule in vacuum, in its lowest form found, whatever its form in a real solid, liquid or vapour. Molecules are chosen to fill series, and some have never been made.", "series": ["Exchange of NEt2 in M(NEt2)4 with H2S, in the gas", "Exchange of X in GeX4 with H2S, in the gas", "Exchange of NEt2 in Ge(NEt2)4 with a co-reactant, in the gas"], "method": {"program": "The DFT code, in Gaussian basis sets, with all electrons and scalar relativity (X2C).", "structures": "Shapes, conformers and spins were searched with the learned potential OrbMol-v2. The lowest few of each spin were then relaxed in PBE0-D3(BJ), which also gave the harmonic vibrations. That used x2c-TZVPPall on C and H, and the energies' basis on other atoms.", "energies": "Single points on those structures, each with a search for lower electronic states, in x2c-TZVPPall (quadruple zeta from K on) with added diffuse functions, and with no counterpoise correction. Open shells are unrestricted, and so is a singlet where that lowers it. Each species has the spin that is lowest in ωB97M-V, which is the main method. ωB97M(2) is a double hybrid.", "thermal_terms": "An ideal gas at 1 bar, of rigid rotors with PBE0-D3(BJ)'s unscaled harmonic vibrations. The entropy of modes under about 100 cm⁻¹ is damped by Grimme's formula. Only one conformer counts, so entropies and free energies of floppy molecules are rough. All the methods share these terms, and the spin–orbit shift.", "charges_and_bond_orders": "Intrinsic charges and spin populations come from the DFT code's own form of intrinsic atomic orbitals, and bond orders are Wiberg–Mayer indices in similar orbitals.", "spin_orbit_coupling": "Only degenerate radicals' first-order lowering is counted, from their PBE0 orbitals, or for a free atom from the DFT code's built-in PBE atom."}, "check_against_measurements": "This reaction counts as unchecked, as the check had too few cases like it. On 30 measured exchange enthalpies (nearly all the mean, per ligand, of replacing all of a centre's halides, methyls or hydrides with HF or water), ωB97M-V is off by a mean of 5 kJ/mol (11%), and passes the marks that were set beforehand.", "check_of_the_search": "Of 139 random reactions that were searched again, with 2.5 times the effort and other random starts, 0 of 263 species and 2 of 32 saddles came out over 4 kJ/mol lower. The largest fall in a barrier was 41 kJ/mol (13%). The reaction enthalpies moved by a mean of 0.1 kJ/mol (0.04%). That leaves out 1 whose repeat hadn't ended.", "products_less_reactants": {"enthalpy_at_298_K_kJ_per_mol": {"ωB97M-V": -36.9, "PBE0-D3(BJ)": -49.5, "r²SCAN-D4": -47.4, "ωB97M(2)": -40.4}, "agreement": "The 4 values agree on its sign. They span 13 kJ/mol, or 34% of ωB97M-V's.", "its_parts_kJ_per_mol": {"ωB97M-V electronic energy": -46.1, "spin–orbit shift": 0.0, "PBE0-D3(BJ) zero-point energy": 11.3, "heating to 298 K": -2.1}, "PBE0-D3(BJ)_entropy_at_298_K_J_per_mol_K": 46, "ωB97M-V_Gibbs_energy_at_1_bar_kJ_per_mol": {"298 K": -51, "500 K": -60, "700 K": -70}, "D3(BJ)_dispersion's_part_of_PBE0's_value_kJ_per_mol": 21.2}, "species": [{"species": "Ge(NEt2)4", "name": "tetrakis(diethylamino)germane", "formula": "C16H40GeN4", "spin": "singlet", "starts_relaxed": {"by the learned potential": 56, "by DFT, until clearly higher": 2}, "in_PBE0-D3(BJ)": {"bonds_to_the_centre": [{"ligand": "NEt2", "count": 4, "distances_Å": {"Ge–N": 1.83}, "bond_order": 0.82, "relaxed_force_constant_N_per_m": 334, "ligand's_intrinsic_charge_e": -0.33}], "angles_degrees": {"N–Ge–N": [105, 111, 112, 114]}, "centre's_charge_e": {"intrinsic": 1.3, "Bader": 2.22}, "dipole_moment_D": 0.34, "highest_filled_level_eV": -5.85, "orbital_gap_eV": 5.64, "zero_point_energy_kJ_per_mol": 1464.8, "entropy_at_298_K_J_per_mol_K": 774, "strongest_harmonic_infrared_bands_[cm⁻¹,km/mol]": [[1051, 254], [1246, 144], [2948, 162], [3046, 242], [3121, 301]], "atoms_Å": "Ge 0.000 0.000 0.000; C 2.419 2.347 -1.732; C 0.959 1.934 -1.831; N 0.712 0.522 -1.603; C 0.476 -0.271 -2.791; C 1.712 -0.493 -3.647; H 2.802 2.162 -0.728; H 2.533 3.413 -1.948; H 3.039 1.787 -2.433; H 0.572 2.201 -2.823; H 0.378 2.537 -1.125; H -0.305 0.195 -3.415; H 0.081 -1.239 -2.477; H 2.099 0.446 -4.045; H 2.506 -0.965 -3.063; H 1.477 -1.140 -4.496; C 3.294 0.525 1.554; C 1.921 0.140 2.085; N 0.796 0.787 1.444; C 0.645 2.210 1.670; C 0.398 2.578 3.124; H 3.480 1.597 1.653; H 3.390 0.263 0.499; H 4.078 0.003 2.108; H 1.884 0.337 3.163; H 1.788 -0.938 1.982; H 1.513 2.779 1.303; H -0.209 2.548 1.078; H 1.252 2.339 3.760; H -0.473 2.049 3.516; H 0.216 3.651 3.213; C 1.370 -3.615 -1.214; C 1.451 -2.437 -0.255; N 0.172 -1.817 0.022; C -0.782 -2.595 0.784; C -0.453 -2.759 2.262; H 0.771 -4.431 -0.806; H 2.369 -4.010 -1.410; H 0.928 -3.315 -2.165; H 2.104 -1.674 -0.688; H 1.949 -2.770 0.668; H -0.890 -3.583 0.324; H -1.759 -2.115 0.687; H 0.513 -3.247 2.408; H -1.210 -3.370 2.760; H -0.419 -1.787 2.759; C -3.240 1.831 1.595; C -2.429 0.562 1.389; N -1.754 0.488 0.113; C -2.595 0.305 -1.054; C -2.811 1.567 -1.875; H -2.610 2.715 1.490; H -3.686 1.841 2.593; H -4.053 1.908 0.870; H -1.671 0.490 2.172; H -3.096 -0.306 1.523; H -2.169 -0.467 -1.706; H -3.565 -0.093 -0.728; H -3.458 1.367 -2.733; H -3.267 2.355 -1.276; H -1.858 1.943 -2.249"}}, {"species": "H2S", "name": "hydrogen sulfide", "formula": "H2S", "smiles": "S", "spin": "singlet"}, {"species": "Ge(NEt2)3(SH)", "name": "tris(diethylamino)(sulfanyl)germane", "formula": "C12H31GeN3S", "spin": "singlet", "starts_relaxed": {"by the learned potential": 80, "by DFT, until clearly higher": 2}, "in_PBE0-D3(BJ)": {"bonds_to_the_centre": [{"ligand": "NEt2", "count": 1, "distances_Å": {"Ge–N": 1.827}, "bond_order": 0.83, "relaxed_force_constant_N_per_m": 328, "ligand's_intrinsic_charge_e": -0.3}, {"ligand": "NEt2", "count": 2, "distances_Å": {"Ge–N": 1.816}, "bond_order": 0.86, "relaxed_force_constant_N_per_m": 355, "ligand's_intrinsic_charge_e": -0.3}, {"ligand": "SH", "count": 1, "distances_Å": {"Ge–S": 2.239}, "bond_order": 0.86, "relaxed_force_constant_N_per_m": 191, "ligand's_intrinsic_charge_e": -0.24}], "angles_degrees": {"N–Ge–N": [105, 112, 113], "N–Ge–S": [104, 109, 113]}, "centre's_charge_e": {"intrinsic": 1.15, "Bader": 2.05}, "dipole_moment_D": 1.65, "highest_filled_level_eV": -6.1, "orbital_gap_eV": 5.84, "zero_point_energy_kJ_per_mol": 1123.5, "entropy_at_298_K_J_per_mol_K": 693, "strongest_harmonic_infrared_bands_[cm⁻¹,km/mol]": [[1046, 184], [1225, 153], [1233, 130], [3046, 130], [3121, 246]], "atoms_Å": "Ge 0.000 0.000 0.000; C -0.491 -2.458 -2.602; C -1.084 -1.075 -2.375; N -1.351 -0.726 -0.992; C -2.321 -1.549 -0.295; C -3.738 -1.365 -0.811; H -1.171 -3.251 -2.286; H -0.281 -2.610 -3.663; H 0.443 -2.578 -2.048; H -0.405 -0.321 -2.778; H -2.010 -0.977 -2.953; H -2.291 -1.271 0.762; H -2.057 -2.616 -0.339; H -4.038 -0.318 -0.744; H -3.836 -1.679 -1.851; H -4.437 -1.963 -0.221; C 0.757 2.509 2.452; C -0.103 1.256 2.538; N -0.827 0.925 1.327; C -1.977 1.752 1.011; C -3.167 1.509 1.926; H 1.245 2.705 3.410; H 1.533 2.392 1.693; H 0.164 3.391 2.199; H -0.818 1.357 3.361; H 0.531 0.404 2.795; H -1.716 2.820 1.039; H -2.275 1.538 -0.018; H -2.933 1.734 2.967; H -3.492 0.469 1.871; H -4.005 2.146 1.634; C 3.541 0.868 -1.447; C 2.136 0.449 -1.850; N 1.108 1.026 -1.009; C 0.748 2.402 -1.282; C -0.159 2.597 -2.489; H 4.283 0.436 -2.123; H 3.759 0.531 -0.433; H 3.658 1.953 -1.475; H 2.067 -0.640 -1.795; H 1.962 0.708 -2.904; H 0.259 2.813 -0.396; H 1.664 2.990 -1.413; H 0.297 2.206 -3.401; H -0.366 3.657 -2.651; H -1.111 2.082 -2.342; S 1.355 -1.538 0.900; H 0.360 -2.425 1.057"}}, {"species": "HNEt2", "name": "diethylamine", "formula": "C4H11N", "smiles": "CCNCC", "spin": "singlet"}], "run_times": ["search over shapes, conformers and spins, with the learned potential OrbMol-v2, 4 runs (3 to 61 atoms): 17 to 1,356 s each on 4 vCPUs (AMD EPYC).", "PBE0-D3(BJ) relaxations and vibrations, in the DFT code, 2 runs (48 to 61 atoms): 547 to 993 s each on 32 vCPUs (AMD EPYC).", "single points in four functionals, with PBE0's charges and bond orders, in the DFT code, 3 runs (48 to 64 atoms): 197 to 1,256 s each on 32 vCPUs (AMD EPYC, Intel Xeon).", "PBE0-D3(BJ) relaxations and vibrations, in the DFT code, 2 runs (3 to 16 atoms): 8 to 40 s each on 4 vCPUs (AMD EPYC).", "single points in four functionals, with PBE0's charges and bond orders, in the DFT code, 2 runs (3 to 16 atoms): 10 to 66 s each on 4 vCPUs (AMD EPYC).", "search for the saddle point, with the learned potential OrbMol-v2, 2 runs (64 atoms): 7,542 to 14,624 s each on 4 vCPUs (AMD EPYC).", "PBE0-D3(BJ) saddle search and vibrations, in the DFT code (64 atoms): 3,061 s on 32 vCPUs (Intel Xeon)."]}